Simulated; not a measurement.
{"film": "Ru", "face": "Ru(0001)", "precursor": "RuH2(PF3)4", "co_reactants": ["H2O"], "about": "A calculated cycle of thermal atomic layer deposition (ALD), in growth on one face of the film itself, so it says nothing of nucleation on another material. Its values are calculated, and use a measurement only where they say so. The precursor and the process may never have been tried, and volatility wasn't calculated. * marks an adsorbed species, (g) a gas and (s) a solid. Formulas show which atoms are joined, and no multiple bonds.", "caveat": "In rev-vdW-DF2's tests of this slab with Cl, CO and an adatom, a finer k-mesh than the energies' moved an energy of adsorption by up to 0.01 eV (0.5%), a wider cell (where the site was the same) by 0.01 eV (0.6%), and more held layers by 0.07 eV (3.3%), where the percentages are of those energies' mean size.", "series": ["Thermal ALD on Ru(0001) with H2O, in which the metal's precursor changes", "Thermal ALD on Ru(0001) from RuH2(PF3)4, in which the co-reactant changes", "Thermal ALD from RuH2(PF3)4 and H2O, in which the film or its face changes"], "conditions": "RuH2(PF3)4 at 10 Pa for 2 s, then H2O at 100 Pa for 10 s, each followed by 5 s in vacuum.", "method": {"slab": "The slab was cut from the crystal at rev-vdW-DF2's lattice (a = 2.711, c = 4.276 Å), and is 6.4 Å thick, with its lowest 50% of atoms held.", "dft": "Plane-wave PAW DFT in our DFT code. Each adsorbed fragment and each step was calculated alone on a slab about 11 to 14 Å wide. Learned potentials proposed poses and paths, and rev-vdW-DF2 gave the structures and the adsorbates' harmonic vibrations. r²SCAN+rVV10, optB88-vdW and RPBE are single points on those. optB88-vdW is close kin to rev-vdW-DF2, so their agreement shows little. RPBE has no dispersion, and can leave a molecule unbound on those structures, which acts as a false barrier to its landing, so its kinetics means little for bulky precursors.", "network": "The steps were listed by rule: the loss of each ligand, the scissions of small fragments, chosen transfers of H and of ligands, and the ways to volatile products. A step outside that list may be faster. A metal complex or silane that any of our cycles doses is taken only in the pose in which it lands, even where a step makes it on the face. Some have a form that is lower by 0.2 to about 2 eV, so such a step can be far too slow.", "rates": "Harmonic transition-state theory, on the adsorbates' own modes less a saddle's lowest, with those under 50 cm⁻¹ raised to that, and ideal gases with their full entropy. There's no tunnelling, and equivalent paths count once. Diffusion and a molecule's landing in its adsorbed state are assumed to have no barrier. An atom joins or leaves a solid, with no barrier, as a bare adatom. On a flat face a lone one usually lies well above the solid, so the last ligand may leave more easily at a real step or island. A metal atom can also do so with one of the face's O, as at a kink, and in a further run with one halogen. Either can give etching, which may or may not be real. Where DFT's layers of a compound film's own elements, or of Al or Zn, gather into islands, atoms also pass straight between those and the solids, which can speed etching as well as growth, though a step's values are a lone adatom's. Other atoms first have to leave theirs.", "simulation": "Our own mean-field rate equations, with 15 sites a nm² and nothing fitted to measurements, ran from the clean face for up to 100 cycles. Residues can go on building up for thousands, so even a growth that isn't marked as still changing may later fall, or stop. By-products never return, one with a metal, Si or B but no C or H leaves no faster than its vapour pressure in that functional allows (where it isn't also a reactant, and the calculated solids and 100 Pa of O2 can make it up; RPBE's is often many powers of ten above the others', and can give false etching), and the face keeps its structure. In a cycle, residues stay on top and block the face, and a solid that their chemical potentials favour is only noted. The precursor was also run by itself, on the steps that all its cycles on this face share, and once more with its metal's carbides, nitrides, oxides and phosphides free to grow and one atomic layer of the film within reach. Any carbon of its own can also become graphite, with no barrier, in a third such run, and in no other. In those three its own O, and its N except on a nitride, are crowded as its other fragments are. No other solid has a surface of its own, so the model can miss the growth of an oxide that ends a real window. The cycles ended sooner only where they repeated exactly, or were very slow to integrate. Any others are marked as still changing if their deposit varied by over 5% plus 0.005 atoms a nm² in the last 30, unless they swing. A swing's mean can depend on the time steps. Bare foreign adatoms that are under 1e-20 a site name no solid, unless the face also holds islands of them, or bare carbon chains.", "crowding": "A fragment's binding weakens as in DFT's layers of it, or of one with the same two or more atoms other than H, and steeply beyond the densest, which a small cell can make too sharp for a large ligand. Any other, and NH3, is raised by the layer's spreading pressure times its van der Waals footprint, and if it's volatile by at most its binding. Any attraction in DFT's layers is left out, unless single atoms gather into islands. A gas with a calculated vapour pressure counts as volatile above 1e-4 Pa, a sharp switch that can itself start or stop the growth. Only this cycle's own layers lend their curves, so another cycle on this face may crowd the same fragment differently. A molecule that may lie on top of the layer takes almost no room, so one that evaporates slowly can pile up past a layer. A metal complex's saddle is raised as its reactants are, and any other by the mean of its two sides. There are no hydrogen bonds between unlike species, so NH3 and H2O are hindered too much. In 5678 of our rev-vdW-DF2 calculations of a fragment or a saddle in a layer of another, made after this rule was chosen, the mean rise was 0.52 eV, and 0.80 eV by this rule, whose mean error was 0.50 eV (77% of the rises' mean size). 40% of those layers were of O, CO, Cl or F, and 75% on pure metals. A full layer can jam, since a step's products need their whole size in it, which can give a false lack of growth. Growth can be very sensitive to those sizes: making one residue 7% smaller cut one cycle's a hundredfold, and giving fragments that differ only in H their own sizes, in place of one, moved some onsets by over 200 K, in several functionals alike. The model also assumes that H crowds only H, that bare metal atoms crowd only each other, that a co-reactant's own O, N, halogen, Si, B, Al or Zn species crowd only each other (but for O beside a halide or oxide precursor), and that all the rest crowd each other. In DFT's layers those groups do crowd each other. The assumption stands in for a real layer's defects and for reactions on top of it, so the groups' amounts can add up to more than a real face holds. One further run has a single group."}, "checks_against_measurements": ["This model missed our pass mark against published processes (70% of each outcome right, and temperatures within 50 K, better than guessing their median and 75% in order). So did an earlier version, whose cases guided its changes. It ran at its own doses, on flat faces, and is fitted to no case, but wasn't built blind to any. Growth counted, self-limited or not, at any temperature that the paper tried, unless one foreign solid stayed favoured. The figures are rev-vdW-DF2's. Its new cases are too few for a pass. Of 6 processes that grew the metal, it grew it in 3, but all of those are just old cases with one more dose. In 6 that grew an oxide or a nitride, it grew no metal, but nothing else either. For 7 precursors, its temperatures of decomposition were a mean 219 K from the published ones (42% of the absolute temperature; +162 K with its sign), or 120 K (23%; +40 K) if their carbon can become graphite, against 85 K for guessing their median. Many of the published ones are only upper bounds, and one is disputed. On the old cases, which are no test of the changes, it grew the metal in 19 of the 24 that did (RPBE in 4, and rev-vdW-DF2 in 2 if every adsorbate crowds every other), and wrongly in 3 of the 11 that didn't. It was off by 78 K (16%; +58 K) in 18 lowest reported temperatures of growth, against 47 K for guessing, and by 267 K (50%; +255 K) in 8 of decomposition, or 126 K (24%; +37 K) with graphite, against 86 K. Temperatures outside 50 to 650 °C count as those ends, and without graphite 9 of the 15 precursors didn't decompose below 650 °C. Most of the processes that grew the metal burn the ligands of Ru, Rh or Ir, and none confirms the model's growth from a chloride, or of a silicide or an aluminide.", "Against the tabulated enthalpies of 26 whole reactions of 12 precursors (halides, carbonyls and RuO₄), for each molecule of precursor, the mean absolute error was 1.57 eV (47% of the mean size) in rev-vdW-DF2, 1.59 (47%) in r²SCAN+rVV10, 1.94 (57%) in optB88-vdW and 1.76 (52%) in RPBE. Every one was too far uphill in every method, so the methods' spread doesn't show this error. VASP repeated three of them in all but RPBE, and was a further 0.05 to 0.36 eV uphill (2% to 13% of the error). In rev-vdW-DF2, 93 differences between them of over 0.3 eV (5.1 on average) were 15% off, and 95% had the right sign. So rev-vdW-DF2 missed our pass mark (0.5 eV and 15%). For 3 that burn two precursors' ligands, the mean absolute error was 5.53 eV (8.9% of the mean size) in rev-vdW-DF2, 4.46 (7.1%) in r²SCAN+rVV10, 5.67 (9.1%) in optB88-vdW and 4.88 (7.8%) in RPBE. So rev-vdW-DF2 missed our pass mark (the same).", "Against 15 barriers of small molecules on Ru, Rh, Ir and NiAl, derived from measurements (three are those of functionals that match molecular beams, one of them RPBE), the mean absolute error was 0.41 eV (46% of the mean size) in rev-vdW-DF2, 0.50 (55%) in r²SCAN+rVV10, 0.35 (39%) in optB88-vdW and 0.16 (18%) in RPBE. On average rev-vdW-DF2 put the 7 from the gas 0.56 eV (77%) too low, the 5 splittings on the surface 0.29 eV (31%) too low and the 3 recombinations 0.28 eV (22%) too high. In rev-vdW-DF2, 29 differences between them of over 0.2 eV (0.87 on average) were 58% off, and 86% had the right sign. So rev-vdW-DF2 missed our pass mark (0.2 eV and 25%, with differences under 50% off and 85% right in sign). RPBE met it. Trends between faces are barely tested. No measured case had a halogen, a precursor or a large ligand, or was on Mo or a silicide.", "Against 9 binding energies of H, O and small molecules on Ru, Rh and Ir, derived from measurements, the mean absolute error was 0.33 eV (29% of the mean size) in rev-vdW-DF2, 0.49 (43%) in r²SCAN+rVV10, 0.33 (29%) in optB88-vdW and 0.29 (25%) in RPBE. In rev-vdW-DF2, all of them were too strong. RPBE's error is mostly that of NH₃ and two alkanes, which it binds too weakly or not at all. In rev-vdW-DF2, 7 differences between them of over 0.2 eV (0.61 on average) were 25% off, and 100% had the right sign. So rev-vdW-DF2 missed our pass mark (0.2 eV and 25%, with differences under 50% off and 85% right in sign). Trends between faces are barely tested. No measured case had a halogen, a precursor or a large ligand, or was on Mo or a compound."], "this_network": {"fragments": 31, "steps": {"with a saddle": 35, "with no saddle on their lowest proposed path": 2, "with an estimated top": 2, "dropped, since a fragment of theirs falls apart by itself": 1}, "layers": 6}, "how_steps_are_given": "Each functional's list is the reaction energy and the barrier (electronic, in eV), and log10 of the rate constant per second at 200, 300 and 400 °C. All are for the bare face, and count from reactants that lie apart, so crowding changes them. A rate is the constant times each reactant's coverage, and a landing's is for one site at its dose's pressure. The bonds and the prefactor are rev-vdW-DF2's, and the prefactor goes with the electronic barrier at 300 °C. The lists of fastest steps rank only scissions, chosen transfers and desorption, and not additions or most other reverse steps, which may be faster.", "cycle": {"simulation": "rev-vdW-DF2's at 50 °C", "outcome": "unlimited growth", "its last cycle's balance for each Ru atom, to two figures, without traces but with side reactions, which an endless supply of gas can make huge": "RuH2(PF3)4(g) → Ru(s) + 4 PF3(g) + H2(g)", "route": "One closed route along that cycle's net flows, for one unit of Ru. Others run beside it, so its net reaction needn't be the balance. On balance this route takes up no H2O.", "net": {"reaction": "RuH2(PF3)4(g) → Ru(s) + 4 PF3(g) + H2(g)", "electronic energy, and free energy at 200, 300 and 400 °C with each gas at 1 bar, in eV": {"rev-vdW-DF2": [2.13, -1.07, -1.68, -2.27], "r²SCAN+rVV10": [3.19, -0.01, -0.61, -1.21], "optB88-vdW": [2.1, -1.1, -1.7, -2.29], "RPBE": [1.66, -1.54, -2.14, -2.73]}, "agreement": "The functionals agree on the sign at 300 °C, where they differ by up to 1.53 eV, or 100% of its mean size.", "by_other_methods": {"about": "Enthalpy at 298 K, partly from measurement. The gases and the solid's free atoms are in each method, in Gaussians, with rev-vdW-DF2's vibrations. The atoms condense by their elements' measured enthalpies of sublimation (CRC Handbook, 2000), and a compound forms from its elements in rev-vdW-DF2. It has no spin–orbit coupling, whose lowering of a heavy atom would put deposition further downhill. No rate or simulation uses it. Against the tabulated enthalpies of 12 reductions of gaseous halides and oxides by H₂, the mean absolute error was 0.46 eV (20% of the mean size) in ωB97M-V, 0.55 (23%) in ωB97M(2) and 0.35 (15%) in CCSD(T). So ωB97M-V missed our pass mark (0.5 eV and 15%). On the 26 reactions by which the slabs' methods were checked, the mean absolute error was 0.72 eV (21% of the mean size) in ωB97M-V, 0.85 (25%) in ωB97M(2) and 0.32 (9.4%) in CCSD(T). On the 3 that burn ligands, the mean absolute error was 1.68 eV (2.7% of the mean size) in ωB97M-V, 1.68 (2.7%) in ωB97M(2) and 0.32 (2.1%) in CCSD(T) (on the 1 that gave a value). No scored case had Rh or Ir.", "enthalpy_at_25_°C_eV": {"CCSD(T)": 2.31, "ωB97M-V": 1.9, "ωB97M(2)": 2.57}}}, "doses": [{"dose": "RuH2(PF3)4", "sum": "RuH2(PF3)4(g) → Ru(s) + 4 PF3(g) + 2 H*", "steps": [{"step": "RuH2(PF3)4(g) → RuH2(PF3)4*", "rev-vdW-DF2": [-0.66, 0.0, 3.6, 3.5, 3.5], "r²SCAN+rVV10": [-1.07, 0.0, 3.6, 3.5, 3.5], "optB88-vdW": [-0.89, 0.0, 3.6, 3.5, 3.5], "RPBE": [0.8, 0.8, -10.3, -8.6, -7.4]}, {"step": "RuH2(PF3)4* → RuH(PF3)4* + H*", "rev-vdW-DF2": [-2.07, 0.0, 13.0, 13.1, 13.1], "r²SCAN+rVV10": [-2.5, 0.0, 13.0, 13.1, 13.1], "optB88-vdW": [-1.78, 0.0, 13.0, 13.1, 13.1], "RPBE": [-0.87, 0.0, 12.3, 12.1, 11.9], "bonds_at_the_saddle": "Ru–H 2.78 Å", "log10_prefactor": 13.1}, {"step": "RuH(PF3)4* → RuH(PF3)3* + PF3*", "note": "Its top isn't a converged saddle, but is held where a learned potential's was.", "rev-vdW-DF2": [-1.35, 0.0, 13.0, 13.1, 13.1], "r²SCAN+rVV10": [-1.23, 0.0, 13.0, 13.1, 13.1], "optB88-vdW": [-1.4, 0.0, 13.0, 13.1, 13.1], "RPBE": [-2.05, 0.0, 13.0, 13.1, 13.1], "log10_prefactor": 13.1}, {"step": "RuH(PF3)3* → Ru(PF3)3* + H*", "rev-vdW-DF2": [-0.15, 0.12, 11.4, 11.6, 11.8], "r²SCAN+rVV10": [-0.17, 0.12, 11.4, 11.6, 11.8], "optB88-vdW": [-0.15, 0.12, 11.4, 11.6, 11.8], "RPBE": [-0.12, 0.19, 10.6, 11.0, 11.2], "bonds_at_the_saddle": "Ru–H 2.39 Å", "log10_prefactor": 12.7}, {"step": "Ru(PF3)3* → Ru(PF3)2* + PF3*", "rev-vdW-DF2": [-0.15, 0.42, 8.2, 8.9, 9.5], "r²SCAN+rVV10": [-0.29, 0.38, 8.6, 9.3, 9.8], "optB88-vdW": [-0.1, 0.4, 8.3, 9.0, 9.6], "RPBE": [0.03, 0.57, 6.5, 7.5, 8.3], "bonds_at_the_saddle": "Ru–P 3.30 Å", "log10_prefactor": 12.6}, {"step": "Ru(PF3)2* → Ru(PF3)* + PF3*", "rev-vdW-DF2": [-0.6, 8.4, 9.1, 9.6], "r²SCAN+rVV10": [-0.61, 0.47, 7.4, 8.3, 8.9], "optB88-vdW": [-0.58, 0.35, 8.8, 9.4, 9.9], "RPBE": [-0.52, 0.31, 9.1, 9.7, 10.1], "bonds_at_the_saddle": "Ru–P 3.33 Å", "log10_prefactor": 12.5}, {"step": "Ru(PF3)* → Ru* + PF3*", "rev-vdW-DF2": [-0.04, 0.44, 8.1, 8.9, 9.5], "r²SCAN+rVV10": [0.0, 0.52, 7.3, 8.3, 8.9], "optB88-vdW": [-0.04, 0.46, 7.9, 8.8, 9.4], "RPBE": [-0.13, 0.47, 7.9, 8.7, 9.3], "bonds_at_the_saddle": "Ru–F 3.34 Å", "log10_prefactor": 12.8}, {"step": "PF3* → PF3(g)", "times": "4", "rev-vdW-DF2": [1.81, 1.81, -1.8, 1.3, 3.5], "r²SCAN+rVV10": [2.24, 2.24, -6.4, -2.5, 0.3], "optB88-vdW": [1.8, 1.8, -1.7, 1.5, 3.6], "RPBE": [1.21, 1.21, 4.6, 6.6, 8.0], "log10_prefactor": 17.2}, {"step": "Ru* → Ru(s)", "reaction_energy_eV": {"rev-vdW-DF2": -1.34, "r²SCAN+rVV10": -1.37, "optB88-vdW": -1.26, "RPBE": -1.24}}]}, {"dose": "H2O", "sum": "2 H* → H2(g)", "steps": [{"step": "2 H* → H2*, with no saddle by assumption", "note": "Many starts of H2* fell apart as they relaxed on the learned potential PET-MAD, so the simulation lets it split and rejoin with no saddle, beside any path that has one. DFT didn't test that.", "reaction_energy_eV": {"rev-vdW-DF2": 0.71, "r²SCAN+rVV10": 0.77, "optB88-vdW": 0.67, "RPBE": 0.66}}, {"step": "H2* → H2(g)", "rev-vdW-DF2": [0.52, 0.52, 9.1, 9.9, 10.5], "r²SCAN+rVV10": [0.69, 0.69, 7.3, 8.5, 9.3], "optB88-vdW": [0.44, 0.44, 9.9, 10.6, 11.1], "RPBE": [0.28, 0.28, 11.6, 12.0, 12.3], "log10_prefactor": 14.5}]}]}, "competing_reactions": {"fastest_steps_of_each_reactant_and_ligand": {"RuH2(PF3)4*": [{"step": "RuH2(PF3)4* → RuH(PF3)4* + H*", "values": "as above"}, {"step": "RuH2(PF3)4* → RuH2(PF3)3* + PF3*", "note": "Its lowest proposed path had no saddle. Any further barrier is the height of a pose on that path over the lowest one. In DFT further bonds parted beyond its top.", "rev-vdW-DF2": [-3.24, 0.0, 13.0, 13.1, 13.1], "r²SCAN+rVV10": [-3.52, 0.0, 13.0, 13.1, 13.1], "optB88-vdW": [-3.0, 0.0, 13.0, 13.1, 13.1], "RPBE": [-2.78, 0.0, 13.0, 13.1, 13.1], "log10_prefactor": 13.1}, {"step": "RuH2(PF3)4* + H* → RuH(PF3)4* + H2*", "note": "Its top isn't a converged saddle, but is held where a learned potential's was.", "rev-vdW-DF2": [-1.35, 0.0, 13.0, 13.1, 13.1], "r²SCAN+rVV10": [-1.73, 0.0, 13.0, 13.1, 13.1], "optB88-vdW": [-1.12, 0.0, 13.0, 13.1, 13.1], "RPBE": [-0.22, 0.59, 6.2, 7.3, 8.0], "log10_prefactor": 13.1}, {"step": "RuH2(PF3)4* → RuH2(PF3)4(g)", "rev-vdW-DF2": [0.66, 0.66, 11.3, 12.4, 13.1], "r²SCAN+rVV10": [1.07, 1.07, 7.0, 8.8, 10.1], "optB88-vdW": [0.89, 0.89, 8.9, 10.4, 11.4], "RPBE": [-0.8, 0.0, 13.0, 13.1, 13.1], "log10_prefactor": 18.2}], "H2O*": [{"step": "H2O* + F* → HF* + OH*", "rev-vdW-DF2": [0.26, 0.28, 10.1, 10.5, 10.9], "r²SCAN+rVV10": [0.32, 0.32, 9.7, 10.2, 10.6], "optB88-vdW": [0.29, 0.3, 9.8, 10.3, 10.7], "RPBE": [0.29, 0.32, 9.7, 10.2, 10.6], "bonds_at_the_saddle": "O–H 2.27 Å, H–F 0.95 Å", "log10_prefactor": 13.0}, {"step": "H2O* → H2O(g)", "rev-vdW-DF2": [0.61, 0.61, 9.0, 9.9, 10.6], "r²SCAN+rVV10": [0.74, 0.74, 7.6, 8.8, 9.6], "optB88-vdW": [0.61, 0.61, 9.0, 10.0, 10.6], "RPBE": [0.17, 0.17, 13.0, 13.1, 13.1], "log10_prefactor": 15.3}, {"step": "H2O* + O* → 2 OH*", "rev-vdW-DF2": [0.2, 0.53, 7.3, 8.0, 8.6], "r²SCAN+rVV10": [0.18, 0.61, 6.5, 7.4, 8.0], "optB88-vdW": [0.21, 0.54, 7.2, 8.0, 8.6], "RPBE": [0.57, 6.9, 7.7, 8.3], "bonds_at_the_saddle": "O–H 1.30 Å, H–O 1.16 Å", "log10_prefactor": 12.7}], "PF3*": [{"step": "PF3* → PF2* + F*", "rev-vdW-DF2": [-0.05, 0.91, 3.2, 4.9, 6.1], "r²SCAN+rVV10": [-0.09, 0.92, 3.1, 4.8, 5.9], "optB88-vdW": [-0.01, 0.94, 2.9, 4.6, 5.8], "RPBE": [0.13, 1.07, 1.5, 3.5, 4.9], "bonds_at_the_saddle": "F–P 2.11 Å", "log10_prefactor": 12.9}, {"step": "PF3* → PF3(g)", "values": "as above"}]}, "the_precursor_alone": {"about": "One dose and purge of the precursor on the clean face at 400 °C, in rev-vdW-DF2's simulation.", "gases_given_off_less_taken_up_per_nm2": {"PF3(g)": 27, "HF(g)": 16, "RuH2(PF3)4(g)": -8.2, "H2(g)": 0.45}, "left_on_each_nm2": {"PF*": 3.3, "P*": 3.0}, "one_of_its_routes": "RuH2(PF3)4(g) → Ru(s) + 10/3 PF3(g) + 2 HF(g) + 2/3 P*", "steps": [{"step": "RuH2(PF3)4(g) → RuH2(PF3)4*", "values": "as above"}, {"step": "RuH2(PF3)4* → RuH(PF3)4* + H*", "values": "as above"}, {"step": "RuH(PF3)4* → RuH(PF3)3* + PF3*", "values": "as above"}, {"step": "RuH(PF3)3* → Ru(PF3)3* + H*", "values": "as above"}, {"step": "Ru(PF3)3* → Ru(PF3)2* + PF3*", "values": "as above"}, {"step": "Ru(PF3)2* → Ru(PF3)* + PF3*", "values": "as above"}, {"step": "Ru(PF3)* → Ru* + PF3*", "values": "as above"}, {"step": "PF3* → PF2* + F*", "times": "2/3", "values": "as above"}, {"step": "PF3* → PF3(g)", "times": "10/3", "values": "as above"}, {"step": "PF2* → PF* + F*", "times": "2/3", "rev-vdW-DF2": [-0.2, 0.62, 6.5, 7.6, 8.4], "r²SCAN+rVV10": [-0.28, 0.7, 5.6, 6.9, 7.8], "optB88-vdW": [-0.19, 0.62, 6.5, 7.7, 8.5], "RPBE": [-0.06, 0.73, 5.4, 6.7, 7.6], "bonds_at_the_saddle": "P–F 2.14 Å", "log10_prefactor": 13.1}, {"step": "PF* → F* + P*", "times": "2/3", "rev-vdW-DF2": [0.04, 0.87, 4.0, 5.6, 6.7], "r²SCAN+rVV10": [-0.04, 0.96, 3.0, 4.8, 6.0], "optB88-vdW": [-0.01, 0.82, 4.6, 6.1, 7.1], "RPBE": [0.21, 0.98, 2.9, 4.7, 5.9], "bonds_at_the_saddle": "F–P 2.16 Å", "log10_prefactor": 13.3}, {"step": "F* + H* → HF*", "times": "2", "rev-vdW-DF2": [0.79, 1.14, 1.8, 3.9, 5.3], "r²SCAN+rVV10": [0.95, 1.31, 0.1, 2.4, 4.1], "optB88-vdW": [0.78, 1.16, 1.6, 3.7, 5.2], "RPBE": [0.57, 1.05, 2.9, 4.7, 6.1], "bonds_at_the_saddle": "F–H 1.29 Å", "log10_prefactor": 13.9}, {"step": "HF* → HF(g)", "times": "2", "rev-vdW-DF2": [0.22, 0.22, 11.9, 12.2, 12.3], "r²SCAN+rVV10": [0.33, 0.33, 10.7, 11.2, 11.5], "optB88-vdW": [0.23, 0.23, 11.7, 12.0, 12.2], "RPBE": [-0.04, 0.0, 13.0, 13.1, 13.1], "log10_prefactor": 14.1}, {"step": "Ru* → Ru(s)", "values": "as above"}]}, "by_thermodynamics": {"about": "Each reactant's most favourable overall reaction by itself or with the film, whatever its rate, among the calculated solids and this network's gases, by rev-vdW-DF2's free energy at 300 °C.", "RuH2(PF3)4": {"reaction": "1/3 Ru(s) + RuH2(PF3)4(g) → 2/3 Ru2P(s) + 10/3 PF3(g) + 2 HF(g)", "electronic energy, and free energy at 200, 300 and 400 °C with each gas at 1 bar, in eV": {"rev-vdW-DF2": [2.17, -1.15, -1.81, -2.45], "r²SCAN+rVV10": [3.14, -0.18, -0.83, -1.48], "optB88-vdW": [2.32, -1.0, -1.65, -2.3], "RPBE": [1.67, -1.65, -2.3, -2.95]}, "agreement": "The functionals agree on the sign at 300 °C, where they differ by up to 1.47 eV, or 89% of its mean size."}, "H2O": "none"}, "decomposition_in_the_gas": {"method": "Single points in Gaussian bases in our DFT code, on PBE0-D3(BJ) structures, for the single steps that a search with the learned potential OrbMol-v2 found likeliest. Saddles have transition-state theory's rates, and bonds that break without one a ceiling, from rejoining at every collision. The rates are for 10 Pa of the vapour in 100 Pa of N2, and are forward ones alone, so less is lost where the products rejoin. Surfaces, chains and routes of several steps aren't counted, and can be far faster. Against 5 measured rates of silanes' and aluminium alkyls' eliminations at high pressure, the rates were off by a mean factor of 18.1 in ωB97M-V, 19.8 in PBE0-D3(BJ) and 86.0 in r²SCAN-D4. As free-energy barriers, in ωB97M-V, 8 differences between them of over 0.2 eV (0.68 on average) were 29% off, and 100% had the right sign. So ωB97M-V missed our pass mark (tenfold, with differences under 50% off and 85% right in sign). No transition metal's rate was checked, nor the slowing at low pressure. These rates aren't in the simulation.", "RuH2(PF3)4": {"fastest_at_400_°C": "RuH2(PF3)4 → RuH2(PF3)3 + PF3", "log10 of a ceiling on the calculated channels' forward rate per second at 200, 300 and 400 °C": {"ωB97M-V": [-0.7, 2.8, 5.2], "PBE0-D3(BJ)": [-0.5, 2.6, 4.9], "r²SCAN-D4": [-0.1, 2.9, 5.0], "ωB97M(2)": [-1.4, 1.9, 4.3], "CCSD(T)": [-1.1, 2.2, 4.7]}}, "H2O": {"fastest_at_400_°C": "H2O → OH + H", "log10 of a ceiling on the calculated channels' forward rate per second at 200, 300 and 400 °C": {"ωB97M-V": [-45.4, -36.0, -29.4], "PBE0-D3(BJ)": [-44.1, -35.0, -28.5], "r²SCAN-D4": [-44.1, -34.9, -28.5], "ωB97M(2)": [-45.7, -36.3, -29.6], "CCSD(T)": [-45.7, -36.3, -29.6]}}}}, "simulated_growth": {"about": "Simulated every 25 °C. Growth is the metal's atoms a nm² in the last cycle, and counts from 0.15. It's unlimited, as in chemical vapour deposition, if it's over 30 or if a dose of the precursor by itself still deposits over a quarter as much after 200 to 1,900 s of it, on the shared steps, which lack any traps or routes that this cycle's add. That deposit may then still be changing, by tenfold or more. What one reactant deposits otherwise is named at about that share, and etching is a net loss of the metal. Such rates assume an endless supply of gas. Self-limited growth needn't be saturated, since the cycle may clear the residues that stop a reactant by itself. A window is where growth is self-limited, the metal's share of the deposit is within 9 at.% of the film's, the precursor doesn't go on depositing with its residues, and no foreign solid is named. One is named only if it's favoured at the end of every dose (in unlimited growth, of the precursor's), among the elements and the incomplete set of compounds, nearly all binary, that were calculated. The face also has to hold over one atom a nm² of each of its foreign elements, even if only in whole ligands, so a solid may be favoured within a window too. Of several, the one that gains most for each of its atoms is named, though another may be more stable. All four functionals put every checked deposition from a halide, a carbonyl or RuO4 too far uphill, by about half of its enthalpy's mean size, so a lack of growth, or etching, may be false even where they agree.", "rev-vdW-DF2": {"outcomes": {"50 to 150 °C": "unlimited growth", "175 to 500 °C": "unlimited growth, with solid RuO2 favoured", "525 to 650 °C": "unlimited growth"}, "°C": [100, 150, 200, 250, 300, 350, 400], "Ru in a cycle": [0.26, 0.27, 0.3, 0.34, 0.42, 0.6, 0.8], "Ru from the precursor alone": [0.27, 0.31, 0.28, 0.34, 0.41, 0.49, 0.59], "still_changing_in_the_last_cycle": "575 to 650 °C"}, "r²SCAN+rVV10": {"outcomes": {"50 to 175 °C": "unlimited growth", "200 to 275 °C": "unlimited growth, with solid RuO2 favoured", "300 °C": "no growth of Ru, with solid RuO2 favoured", "325 to 350 °C": "unlimited growth, with solid RuO2 favoured", "375 to 600 °C": "unlimited growth, with solid RuO2 favoured; the precursor by itself deposits more if its residues can form Ru2P", "625 to 650 °C": "unlimited growth, with solid Ru2P favoured; the precursor by itself deposits more if its residues can form Ru2P"}, "°C": [100, 150, 200, 250, 300, 350, 400], "Ru in a cycle": [0.29, 0.33, 0.42, 0.48, 0.12, 0.71, 0.54], "Ru from the precursor alone": [0.29, 0.25, 0.3, 0.35, 0.43, 0.5, 0.47], "the same if its residues can form solids": [0.29, 0.25, 0.3, 0.35, 0.43, 0.52, 0.78], "still_changing_in_the_last_cycle": "300 and 400 °C", "earlier_cycles_that_did_grow_where_the_last_doesn't,_if_ten_or_more": {"300 °C": 73}}, "optB88-vdW": {"outcomes": {"50 to 75 °C": "unlimited growth, with solid RuO2 favoured", "100 to 125 °C": "unlimited growth", "150 to 175 °C": "unlimited growth, with solid RuO2 favoured", "200 °C": "no growth of Ru, with solid RuO2 favoured", "225 to 250 °C": "unlimited growth, with solid RuO2 favoured", "275 to 300 °C": "no growth of Ru, with solid RuO2 favoured", "325 to 650 °C": "unlimited growth, with solid RuO2 favoured"}, "°C": [100, 150, 200, 250, 300, 350, 400], "Ru in a cycle": [0.29, 0.17, 0, 0.56, 0.13, 0.74, 0.9], "Ru from the precursor alone": [0.34, 0.36, 0.31, 0.35, 0.43, 0.44, 0.36], "still_changing_in_the_last_cycle": "50, 150, 225, 300 and 575 to 650 °C", "earlier_cycles_that_did_grow_where_the_last_doesn't,_if_ten_or_more": {"300 °C": 64}}, "RPBE": {"outcomes": {"50 to 650 °C": "no growth of Ru"}, "°C": [100, 150, 200, 250, 300, 350, 400], "Ru in a cycle": [0, 0, 0, 0, 0, 0, 0], "Ru from the precursor alone": [0, 0, 0, 0, 0, 0, 0], "at_400_°C_where_the_cycles_give_no_growth": {"left_on_each_nm2": {"O*": 12}, "most_limiting_step": "RuH2(PF3)4(g) → RuH2(PF3)4*, in the dose and purge of RuH2(PF3)4. Its barrier on the bare face is 0.80 eV. Made ten times faster both ways, it raises the growth a few cycles later from 5.8e-07 to 1.1e-06, the most of 24 tried that pile up no residue. Over the last 20 of 200 more cycles the mean growth is 1.1e-06 with that haste, and 5.8e-07 without."}}, "rev-vdW-DF2, if every adsorbate crowds every other": {"50 to 175 °C": "unlimited growth", "200 °C": "no growth of Ru", "225 °C": "no growth of Ru, with solid Ru2P favoured", "250 to 650 °C": "no growth of Ru, with solid RuP favoured"}}, "one_simulated_cycle": {"about": "Cycle 100 of rev-vdW-DF2's simulation at 50 °C, on each nm². Only the largest amounts are given.", "doses": [{"dose": "RuH2(PF3)4", "gases_given_off_less_taken_up": {"PF3(g)": 0.9, "RuH2(PF3)4(g)": -0.23, "H2(g)": 0.076}, "left_after_its_purge": {"O*": 13, "PF*": 8.8, "H*": 5.1, "P*": 0.061}}, {"dose": "H2O", "gases_given_off_less_taken_up": {"H2(g)": 0.15}, "left_after_its_purge": {"O*": 13, "PF*": 8.8, "H*": 4.8, "P*": 0.062}}]}, "simulated_window_up_to_400_°C": {"rev-vdW-DF2": "none", "r²SCAN+rVV10": "none", "optB88-vdW": "none", "RPBE": "none", "agreement": "No functional has one.", "rev-vdW-DF2, if every adsorbate crowds every other": "none"}}